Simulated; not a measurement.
{"material": "amorphous SiO₂/largely crystalline HfO₂ with an oxide layer of 75% Ba and 25% Tb", "family": "dipole layers between amorphous silica and largely crystalline hafnia", "design": {"dopant": "Tb", "codopant": "Ba", "share": 75}, "added_cations_1e14_per_cm2": {"Ba": 5.44, "Tb": 1.81}, "method": "Learned potentials made this structure. NEP89 quenched the two films, and PET-MAD relaxed them, and then, with every mass set to 25 u, melted the middle of the stack at 5000 K, held it at 3200 K for 4.5 ps, cooled it to 1400 K in 9 ps and then to 100 K, and relaxed it. r²SCAN in our DFT code at 500 eV (PAW, Γ point, dipole correction) then relaxed it for up to 12 steps, towards 0.12 eV/Å. Atoms tagged 0 stayed where the potentials put them, and those tagged 2 moved as one body. The undoped stacks' and crystalline oxides' values were calculated beforehand in our DFT code, with the same PAW files. A threshold shift is the vacuum step of a blank, which is the same stack with a layer of HfO₂, less this stack's. The learned potential is poor for open 4f shells, so it melted Y in place of Tb, and only the DFT relaxation tells the two apart. There Tb is trivalent, with its 4f electrons held in the core, so their levels are left out of the gap.", "check_against_measurements": "This method missed its check: for six elements, differences between mean shifts were 0.32 V off, where 0.25 was allowed and predicting no change gives 0.44. That supports a large change's direction, and not its size. The other quantities are unchecked. No measured shift was compared for Ba. No measured shift was compared for Tb.", "limits": "There is no silicon channel, gate metal or fixed charge, and the layer was put at the interface by hand. The potentials have no explicit long-range electrostatics. PET-MAD's energies favour large dipoles more than r²SCAN's do, so it probably exaggerates differences between layers. The slab's free faces can set its gap. The melt's height is fixed by an assumed volume for each oxide, which the added thickness mostly repeats.", "note": "This is one small glass. Its step scatters from glass to glass by 0.6 to 1.2 V, depending on the layer, so only the mean of many is a prediction. A state's shares are as our DFT code divides it among the atoms, and another division would give other shares.", "caution": "Some of these results are doubtful; see the notes after them.", "zero_of_the_shifts": "The blank only adds HfO₂ to HfO₂, which should shift nothing, yet its vacuum step lies 0.26 ± 0.05 V from that of the stack with no layer, for an unknown cause. So the zero of these shifts is unsure by about that much, and those from the blank were mostly more negative than the measured ones.", "threshold_shift_of_all_cells_V": {"mean": -1.059, "standard_error": 0.084, "cells": 127, "mean_from_the_stack_with_no_layer": -0.798}, "r2SCAN": {"vacuum_step_hafnia_less_silica_eV": -0.837, "slab_gap_eV": 3.802, "highest_filled_state_shares": {"O": 0.95, "Si": 0.01, "Hf": 0.02, "Ba": 0.01, "Tb": 0.01}, "lowest_empty_state_shares": {"O": 0.55, "Si": 0.36, "Hf": 0.01, "Ba": 0.08, "Tb": 0.01}, "threshold_shift_V": 0.29, "largest_force_left_eV_per_angstrom": 0.044, "dopants": {"Ba": {"effective_coordination_number": 5.57, "oxygen_bond_angstrom": 2.709, "share_of_its_oxygens_on_Si": 0.37, "share_of_its_oxygens_on_Hf": 0.59}, "Tb": {"effective_coordination_number": 5.34, "oxygen_bond_angstrom": 2.289, "share_of_its_oxygens_on_Si": 0.78, "share_of_its_oxygens_on_Hf": 0.11}}, "Si_O_Si_bridges": 44, "oxygens_on_one_Si": 8, "O_O_bonds": 0}, "structure_from_the_learned_potentials": {"cell_angstrom": [10.5, 10.5, 30.0], "elements": "O O Si Si O O O O O Si O O O Si Si Si O O Si O Si O O Si O Si O Si O O O O O O O Si Si O Si O Si Si Si O O O Si Si O Si O O O O Si O O Si O O O O O O Si O O O O O Si O Hf O O O O Hf Hf Hf O O O O O Hf O Hf O Hf O O O O Hf Hf O O Hf O O O Hf Hf Hf O O O O Hf O O Hf O O Hf Hf O O O O O O O O Hf O Hf O O O O Hf O O O Hf Hf O Hf O O Hf O Ba O O Ba Ba O O O O O O Tb Ba O Ba Ba Tb", "tags": "01011100010100111110101100111011011000000010000101000001101110110101001122121222111121212111222212121112122211222112112212211112111212212221121211111111111111111", "positions_angstrom": [[4.548, 9.423, 6.467], [9.809, 3.512, 9.538], [1.286, 8.733, 9.076], [0.711, 2.696, 9.871], [4.408, 3.187, 10.848], [3.498, 0.735, 10.702], [8.358, 1.677, 8.637], [8.595, 7.397, 7.931], [8.01, 4.345, 7.742], [4.762, 6.267, 10.394], [7.079, 8.586, 5.978], [10.143, 9.627, 12.571], [4.397, 6.359, 8.854], [4.321, 5.8, 7.358], [5.578, 8.268, 12.316], [3.632, 0.427, 12.301], [8.87, 8.651, 10.27], [1.694, 8.05, 13.275], [9.43, 5.908, 11.801], [0.946, 1.65, 8.619], [9.322, 7.368, 9.387], [2.76, 8.645, 8.389], [5.919, 1.296, 9.854], [5.61, 3.835, 11.755], [8.089, 6.135, 5.751], [7.242, 4.876, 6.398], [8.12, 0.182, 11.72], [4.383, 1.844, 9.946], [4.462, 1.515, 13.094], [6.336, 0.711, 5.495], [7.102, 8.72, 12.6], [9.054, 4.597, 12.63], [6.229, 2.314, 7.535], [5.22, 4.498, 13.185], [5.868, 5.184, 10.823], [0.662, 1.818, 7.008], [0.393, 9.435, 6.401], [3.767, 2.085, 8.469], [6.037, 2.273, 5.937], [2.039, 2.406, 6.433], [8.977, 3.139, 8.206], [6.831, 1.205, 8.535], [1.216, 9.234, 12.316], [0.237, 0.528, 6.102], [6.647, 10.227, 7.914], [4.456, 2.57, 5.796], [3.451, 2.866, 7.052], [8.688, 9.077, 11.878], [1.895, 8.942, 5.96], [1.847, 5.297, 10.782], [9.952, 2.892, 6.924], [6.951, 3.549, 5.426], [3.434, 4.455, 7.334], [9.718, 8.455, 5.808], [8.378, 7.651, 6.343], [6.828, 2.841, 12.033], [1.79, 4.004, 9.871], [3.227, 8.516, 6.815], [0.661, 5.707, 11.707], [0.557, 2.088, 11.305], [2.168, 0.006, 12.851], [3.613, 6.975, 6.487], [3.246, 5.962, 11.048], [5.016, 7.19, 13.374], [6.135, 9.835, 6.417], [8.972, 6.023, 10.227], [0.512, 7.299, 9.253], [9.161, 7.337, 12.484], [0.296, 9.447, 8.014], [5.799, 5.492, 6.791], [4.743, 5.746, 14.152], [1.438, 9.189, 10.642], [1.398, 0.187, 23.045], [5.233, 8.942, 22.566], [6.35, 7.148, 20.915], [0.029, 0.191, 24.518], [1.232, 7.16, 20.866], [9.235, 1.937, 24.145], [1.397, 7.188, 23.044], [9.235, 8.936, 24.148], [1.615, 9.022, 18.938], [9.347, 9.382, 18.556], [0.905, 3.758, 16.368], [3.2, 5.562, 14.481], [5.278, 7.19, 24.524], [7.906, 0.204, 19.167], [8.089, 0.187, 24.573], [5.068, 5.582, 20.306], [2.51, 1.937, 22.761], [10.192, 5.664, 20.533], [6.031, 5.164, 18.594], [8.657, 3.949, 17.24], [0.03, 7.19, 24.518], [8.089, 3.688, 24.572], [3.982, 8.936, 24.149], [6.646, 7.188, 23.05], [0.596, 3.698, 20.763], [10.482, 5.443, 22.56], [2.565, 0.482, 18.967], [7.758, 1.938, 22.762], [3.759, 0.255, 17.364], [1.299, 0.287, 20.861], [7.336, 3.599, 18.781], [1.397, 3.688, 23.044], [5.371, 8.935, 20.41], [8.089, 7.187, 24.574], [5.278, 0.189, 24.522], [7.758, 5.438, 22.761], [6.252, 1.765, 18.882], [5.038, 1.788, 20.478], [7.76, 8.937, 22.762], [5.278, 3.689, 24.524], [3.982, 5.437, 24.15], [9.222, 7.406, 20.369], [3.313, 5.223, 19.508], [3.982, 1.936, 24.151], [5.739, 0.855, 16.855], [0.553, 5.605, 18.656], [10.483, 8.942, 22.561], [5.232, 5.442, 22.566], [4.135, 7.558, 19.69], [0.029, 3.689, 24.516], [2.837, 3.688, 24.572], [3.998, 10.435, 20.323], [0.855, 1.775, 18.572], [10.437, 1.781, 20.489], [6.058, 3.673, 20.79], [6.647, 0.186, 23.05], [6.508, 0.219, 20.949], [2.551, 6.969, 17.008], [8.593, 4.787, 19.762], [2.838, 0.187, 24.572], [10.469, 8.996, 20.268], [10.482, 1.942, 22.559], [2.511, 8.938, 22.758], [3.466, 2.263, 19.446], [9.234, 5.437, 24.146], [6.646, 3.688, 23.05], [5.231, 1.943, 22.566], [0.018, 3.729, 18.018], [5.77, 10.301, 15.2], [2.836, 7.187, 24.571], [2.329, 6.98, 18.928], [2.51, 5.438, 22.76], [3.761, 4.303, 16.969], [5.742, 2.699, 16.339], [5.302, 7.712, 10.827], [0.906, 6.069, 14.749], [7.463, 4.036, 14.876], [8.423, 1.684, 14.087], [9.24, 0.111, 20.758], [4.669, 9.607, 12.495], [7.758, 0.615, 17.153], [8.846, 2.195, 19.288], [6.446, 9.28, 18.765], [6.497, 0.643, 13.31], [9.819, 0.711, 15.931], [5.638, 5.76, 15.472], [7.849, 7.164, 18.246], [3.564, 8.741, 15.341], [8.987, 2.2, 12.049]]}, "structure_after_r2SCAN": {"cell_angstrom": [10.5, 10.5, 30.0], "elements": "O O Si Si O O O O O Si O O O Si Si Si O O Si O Si O O Si O Si O Si O O O O O O O Si Si O Si O Si Si Si O O O Si Si O Si O O O O Si O O Si O O O O O O Si O O O O O Si O Hf O O O O Hf Hf Hf O O O O O Hf O Hf O Hf O O O O Hf Hf O O Hf O O O Hf Hf Hf O O O O Hf O O Hf O O Hf Hf O O O O O O O O Hf O Hf O O O O Hf O O O Hf Hf O Hf O O Hf O Ba O O Ba Ba O O O O O O Tb Ba O Ba Ba Tb", "tags": "01011100010100111110101100111011011000000010000101000001101110110101001122121222111121212111222212121112122211222112112212211112111212212221121211111111111111111", "positions_angstrom": [[4.548, 9.423, 6.467], [9.824, 3.504, 9.53], [1.286, 8.733, 9.076], [0.732, 2.699, 9.867], [4.4, 3.203, 10.817], [3.476, 0.737, 10.653], [8.358, 1.677, 8.637], [8.595, 7.397, 7.931], [8.01, 4.345, 7.742], [4.8, 6.264, 10.379], [7.079, 8.586, 5.978], [10.123, 9.656, 12.533], [4.397, 6.359, 8.854], [4.321, 5.8, 7.358], [5.591, 8.291, 12.273], [3.626, 0.436, 12.247], [8.863, 8.65, 10.245], [1.68, 8.076, 13.187], [9.443, 5.901, 11.77], [0.946, 1.65, 8.619], [9.329, 7.365, 9.38], [2.76, 8.645, 8.389], [5.917, 1.301, 9.85], [5.613, 3.853, 11.707], [8.089, 6.135, 5.751], [7.242, 4.876, 6.398], [8.084, 0.179, 11.661], [4.383, 1.85, 9.937], [4.438, 1.531, 13.032], [6.336, 0.711, 5.495], [7.118, 8.707, 12.595], [9.052, 4.595, 12.591], [6.229, 2.314, 7.535], [5.206, 4.57, 13.097], [5.914, 5.166, 10.74], [0.662, 1.818, 7.008], [0.393, 9.435, 6.401], [3.767, 2.085, 8.469], [6.037, 2.273, 5.937], [2.039, 2.406, 6.433], [8.977, 3.139, 8.206], [6.831, 1.205, 8.535], [1.194, 9.275, 12.266], [0.237, 0.528, 6.102], [6.647, 10.227, 7.914], [4.456, 2.57, 5.796], [3.451, 2.866, 7.052], [8.673, 9.094, 11.842], [1.895, 8.942, 5.96], [1.902, 5.257, 10.815], [9.952, 2.892, 6.924], [6.951, 3.549, 5.426], [3.434, 4.455, 7.334], [9.718, 8.455, 5.808], [8.378, 7.651, 6.343], [6.814, 2.851, 12.004], [1.818, 3.996, 9.865], [3.227, 8.516, 6.815], [0.678, 5.686, 11.677], [0.601, 2.094, 11.301], [2.167, 0.02, 12.812], [3.613, 6.975, 6.487], [3.295, 5.945, 11.058], [4.97, 7.237, 13.316], [6.135, 9.835, 6.417], [8.975, 6.014, 10.203], [0.512, 7.299, 9.253], [9.191, 7.333, 12.455], [0.296, 9.447, 8.014], [5.799, 5.492, 6.791], [4.688, 5.786, 14.078], [1.422, 9.237, 10.61], [1.155, 0.582, 22.75], [4.99, 9.336, 22.271], [6.114, 7.564, 20.615], [-0.214, 0.586, 24.223], [0.995, 7.563, 20.575], [8.992, 2.332, 23.851], [1.154, 7.582, 22.749], [8.992, 9.33, 23.853], [1.365, 9.364, 18.609], [9.116, 9.792, 18.231], [0.623, 3.965, 16.177], [3.14, 5.576, 14.356], [5.035, 7.585, 24.229], [7.689, 0.627, 18.885], [7.846, 0.582, 24.279], [4.819, 5.997, 20.039], [2.267, 2.332, 22.467], [9.958, 6.07, 20.254], [5.773, 5.528, 18.354], [8.393, 4.503, 17.144], [-0.213, 7.585, 24.224], [7.846, 4.083, 24.278], [3.739, 9.331, 23.854], [6.403, 7.582, 22.755], [0.352, 4.075, 20.38], [10.239, 5.838, 22.266], [2.343, 0.793, 18.686], [7.515, 2.332, 22.467], [3.532, 0.477, 17.112], [1.088, 0.637, 20.584], [7.12, 4.031, 18.699], [1.154, 4.082, 22.75], [5.14, 9.325, 20.101], [7.846, 7.581, 24.28], [5.035, 0.584, 24.228], [7.515, 5.833, 22.466], [6.004, 2.204, 18.579], [4.79, 2.159, 20.178], [7.517, 9.332, 22.467], [5.035, 4.084, 24.23], [3.739, 5.832, 23.856], [8.992, 7.806, 20.001], [3.054, 5.593, 19.304], [3.74, 2.331, 23.856], [5.542, 0.997, 16.627], [0.285, 5.969, 18.37], [10.24, 9.336, 22.267], [4.989, 5.837, 22.272], [3.929, 7.942, 19.322], [-0.214, 4.084, 24.222], [2.594, 4.083, 24.278], [3.76, 10.808, 20.066], [0.619, 2.03, 18.292], [10.241, 2.132, 20.208], [5.809, 4.054, 20.532], [6.404, 0.581, 22.756], [6.276, 0.614, 20.642], [2.3, 7.171, 16.734], [8.277, 5.211, 19.732], [2.594, 0.582, 24.278], [10.236, 9.368, 19.952], [10.239, 2.337, 22.265], [2.268, 9.332, 22.463], [3.236, 2.609, 19.104], [8.991, 5.832, 23.852], [6.403, 4.083, 22.755], [4.988, 2.338, 22.272], [-0.241, 4.062, 17.825], [5.752, 10.231, 15.144], [2.594, 7.582, 24.277], [2.097, 7.303, 18.64], [2.267, 5.832, 22.465], [3.602, 4.392, 16.798], [5.402, 2.679, 15.772], [5.361, 7.708, 10.787], [0.797, 6.136, 14.616], [7.387, 4.029, 14.783], [8.433, 1.693, 14.02], [9.02, 0.492, 20.46], [4.68, 9.63, 12.406], [7.606, 1.098, 16.915], [8.658, 2.619, 19.023], [6.187, 9.739, 18.428], [6.494, 0.694, 13.299], [9.808, 0.779, 15.942], [5.572, 5.814, 15.404], [7.55, 7.51, 17.908], [3.484, 8.822, 15.15], [8.998, 2.202, 12.011]]}, "notes_on_the_results": {"known_limit": "Where our DFT code holds a lanthanide's 4f shell in the core, it uses pslibrary's PAW files with an added f projector. That projector was set by agreement with VASP, so a repeat in VASP isn't wholly independent. "}, "run_times": ["melt and quench of 2 cells with the learned potential PET-MAD, 64 runs (161 atoms): 2,252 to 5,806 s each on 4 vCPUs (AMD EPYC, Intel Xeon).", "r²SCAN relaxation in our DFT code, 127 runs (161 atoms): 147 to 1,047 s each on 16 vCPUs (AMD EPYC, Intel Xeon).", "HSE06 single point in our DFT code, 4 runs (161 atoms): 501 to 868 s each on 16 vCPUs (AMD EPYC, Intel Xeon)."]}